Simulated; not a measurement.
{"formula": "Bi4HgS7", "space_group": "Cm", "property": "orbital make-up of the electronic states", "method": {"name": "r²SCAN+rVV10, with Löwdin's projections of the states", "program": "our DFT code", "known_error": "In our tests on 61 crystals, our DFT code and VASP agreed within 0.05 eV on a centre and 1 point on a share nine times in ten, but another choice of orbitals often changes a share by 10 to 60% of itself, and typically moves a centre by 0.1 eV, or by 0.3 for an early metal's d and 0.7 for a metal's p."}, "notes": ["Our DFT code projects the states on free atoms' orbitals, made orthogonal by Löwdin's method, and our own script averages over energy, so counts and shares are approximate.", "A shell's centre is the mean energy of the middle 80% of its filled states, over all its element's atoms, and its marks are the means around their 10% and 90% points. Its count includes its share of the bonds, so a formally empty shell has one too.", "Energies are from the valence-band top, and states are counted down to −17 eV. A shell may have gaps between its marks, so its centre is a mean and needn't be a level. Weight in a distant band can pull a mark far out, and the centre too.", "The shares of the highest filled and the lowest empty state are means over any states that are degenerate with them. Those within 0.3 eV can differ, since a flatter band nearby can outweigh that state.", "The rest of the states lies in shells that aren't named, such as most elements' outer s, or in no orbital, as between the atoms. Most metals' empty p shells aren't projected on, so their neighbours' counts and shares take in part of that weight.", "These states are calculated without spin–orbit coupling, which would split Bi 6p and Hg 5d, and could mix or swap the make-up of the band edges.", "The remaining notes are on the crystal's structure and ground state.", "The ground state's two gaps alone don't show whether spin–orbit coupling has inverted the bands.", "Without spin–orbit coupling, the gap in r²SCAN+rVV10 of a compound of Pb, Bi or Po can be far wider than the real one, as it is in PbTe and Bi₂Te₃.", "With spin–orbit coupling a gap in r²SCAN+rVV10 is usually too narrow, unless the bands are inverted, so it needn't be nearer the real one than the gap without."], "structure": {"cell": {"a": 13.581, "b": 4.012, "c": 11.691, "beta": 107.56}, "sites": [["Bi", "2a", 0, 0, 0], ["Bi", "2a", 0.1531, 0, 0.4322], ["Bi", "2a", 0.3137, 0, 0.1582], ["Bi", "2a", 0.6711, 0, 0.7432], ["Hg", "2a", 0.9065, 0, 0.5674], ["S", "2a", 0.0319, 0, 0.7636], ["S", "2a", 0.2751, 0, 0.6532], ["S", "2a", 0.3458, 0, 0.9463], ["S", "2a", 0.5506, 0, 0.5171], ["S", "2a", 0.6556, 0, 0.0513], ["S", "2a", 0.7796, 0, 0.3744], ["S", "2a", 0.9612, 0, 0.2143]], "relaxed_in": "r²SCAN+rVV10", "starting_structure": "a calculated one from the Alexandria database"}, "values": {"filled_shells": {"Bi 6s": {"electrons_per_atom": 2.0, "centre_eV": -10.14, "lower_mark_eV": -13.7, "upper_mark_eV": -3.4}, "Bi 6p": {"electrons_per_atom": 2.2, "centre_eV": null, "lower_mark_eV": null, "upper_mark_eV": -1.8}, "Hg 5d": {"electrons_per_atom": 9.9, "centre_eV": -6.6, "lower_mark_eV": -7.1, "upper_mark_eV": -5.4}, "S 3p": {"electrons_per_atom": 4.7, "centre_eV": -2.39, "lower_mark_eV": -5.4, "upper_mark_eV": -0.7}}, "shares_within_0.3_eV_of_the_valence_band_top_percent": {"S 3p": 79, "Bi 6s": 9, "Bi 6p": 4, "Hg 5d": 4, "the rest": 4}, "shares_within_0.3_eV_of_the_conduction_band_bottom_percent": {"Bi 6p": 66, "S 3p": 13, "Bi 6s": 1, "the rest": 19}, "shares_of_the_highest_filled_state_percent": {"S 3p": 81, "Bi 6s": 7, "Hg 5d": 5, "Bi 6p": 2, "the rest": 5}, "shares_of_the_lowest_empty_state_percent": {"Bi 6p": 68, "S 3p": 10, "Bi 6s": 1, "the rest": 21}}, "ground_state": {"method": "r²SCAN+rVV10", "program": "our DFT code", "energy_above_hull_meV_per_atom": 24, "magnetic_order": "none"}, "notes_on_the_results": {"notes": ["Part of Bi 6p lies far down, among the s bands, which pull its lower mark down to −12.3 eV, and can pull its centre too, which comes out at −4.36 eV, so neither is given as a value."]}, "run_times": {"this_property": ["Our DFT code, r²SCAN+rVV10 single point with density of states (12 atoms, 147 k-points, 1,125-point k-mesh for the density of states): 48 s on 16 vCPUs (AMD EPYC)."]}}